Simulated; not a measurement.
{"formula": "Li2CuHgF8", "space_group": "C2/m", "property": "magnetic ground state among collinear orders", "method": {"name": "r²SCAN", "program": "dft", "known_error": "On insulators without a U in our tests, it told rightly whether a magnet has a net moment or is an antiferromagnet in 124 of 135, missed measured ordered moments by 0.4 μB on average, and gave an order to 9 of 22 that really have none. Its competing phases and elements may have used any of our builds. Put on one zero, their energies agreed within 0.13 meV per atom in nine of ten, but about one magnetic run in fifty ended in another state."}, "notes": ["The moments are spins alone, and a site's is that within a sphere whose radius is about 0.4 of its atom's shortest bond.", "A label such as F1 counts that element's sites, in the structure's order.", "The values with spin–orbit coupling rest on a further run, with no atom moved and the spins started along c. All the others leave it out."], "caution": "Some of these results are doubtful; see the notes after them.", "values": {"magnetic_order": "antiferromagnetic", "kind_of_order_is_decided_in_this_method": true, "net_moment_μB_per_formula_unit": 0.0, "site_moments_μB": {"Hg": [0.3, -0.3], "F1": [0.04, -0.04], "F2": [0.14, -0.14], "F3": [0.05, -0.05], "F4": [0.14, -0.14]}, "with_spin_orbit": {"sizes_of_spin_moments_μB": {"Hg": 0.3}}, "without_it_on_the_same_k_points": {"sizes_of_spin_moments_μB": {"Hg": 0.3}}, "list_of_orders": [{"order": "the ground state's order (spins opposed in half of the Hg–Hg pairs at 4.59 Å and none at 6.74 Å)", "energy_meV_per_magnetic_atom": -38}, {"order": "spins opposed in half of the Hg–Hg pairs at 4.59 Å and all at 6.74 Å", "energy_meV_per_magnetic_atom": -13.6}, {"order": "spins opposed in all of the Hg–Hg pairs at 4.59 Å and none at 6.74 Å", "energy_meV_per_magnetic_atom": -0.6}, {"order": "parallel spins", "energy_meV_per_magnetic_atom": 0}]}, "structure": {"cell": {"a": 6.586, "b": 6.391, "c": 6.734, "beta": 96.4}, "sites": [["Li", "4i", 0.4976, 0, 0.2369], ["Cu", "2a", 0, 0, 0], ["Hg", "2c", 0, 0, 0.5], ["F", "4g", 0, 0.2795, 0], ["F", "4h", 0, 0.3191, 0.5], ["F", "4i", 0.1995, 0, 0.2022], ["F", "4i", 0.2079, 0, 0.7533]], "relaxed_in": "r²SCAN", "starting_structure": "a calculated one from the Alexandria database"}, "ground_state": {"method": "r²SCAN", "program": "dft", "energy_above_hull_meV_per_atom": 53}, "notes_on_the_results": {"notes": ["By their coarse meshes of k-points, the list's energies can be several meV off.", "Spins are opposed in half of the Hg–Hg pairs at 4.59 Å and in all at 6.39 Å. The spins form alternating (110) layers, 4.6 Å apart.", "This is the lowest state found from seven collinear starts. The list's distances and energies, per Hg, are from rougher runs with fewer k-points, on the structure relaxed from parallel spins. With the two compared states relaxed and with the full k-points, this state lies 41 meV per Hg below parallel spins. The list leaves out further states, from +24 up.", "At its size, the gap in r²SCAN is typically 20 to 40% too narrow, by our tests, and can be under half the real one."]}}